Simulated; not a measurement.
{"formula": "SrLaMnTiO6", "space_group": "P1", "property": "refractive index and optical absorption", "method": {"name": "r²SCAN+U by independent particles, moved to HSE06's gap, without excitons, local fields, phonons or spin–orbit coupling", "program": "dft", "known_error": "We have no test on magnets, and in our tests on 54 other crystals with direct gaps over 1.2 eV, it missed the refractive index measured below the gap by 3% on average."}, "notes": ["The onsets share the error of HSE06's gap. In our tests on 44 magnetic insulators of 3d metals, HSE06 missed the measured gap, mostly an edge of absorption, by 0.7 eV on average, and was usually too wide.", "The remaining notes are on the crystal's structure and ground state.", "In our tests on oxides, the gap in r²SCAN with a U missed measured ones by 0.5 eV on average, and was about as often too wide as too narrow.", "r²SCAN+U can choose the wrong magnetic order, or give one to a crystal that really has none."], "caution": "Some of these results are doubtful; see the notes after them.", "values": {"refractive_index_at_long_wavelengths": 2.21, "electronic_permittivity": 4.88, "refractive_index_at_589_nm": 2.31, "refractive_index_at_589_nm_by_polarisation": {"at 42° from a": 2.29, "at 29° from c": 2.3, "at 45° from b": 2.33}, "birefringence_at_long_wavelengths": 0.033, "birefringence_at_589_nm": 0.041, "abbe_number": 13, "onset_of_direct_absorption_at_1_per_μm_eV": 2.82, "onset_above_band_gap_eV": 0.07, "onset_of_direct_absorption_at_10_per_μm_eV": 3.14, "direct_absorption_at_589_nm_per_μm": 0, "efficiency_of_an_ideal_solar_cell_0.5_μm_thick_by_direct_absorption_percent": 6.5}, "structure": {"cell": {"a": 5.51, "b": 5.565, "c": 9.524, "alpha": 74.13, "beta": 74.12, "gamma": 60.84}, "sites": [["Sr", "1a", 0, 0, 0], ["Sr", "1a", 0.48, 0.5223, 0.5074], ["La", "1a", 0.2245, 0.2864, 0.2574], ["La", "1a", 0.7437, 0.7652, 0.7489], ["Mn", "1a", 0.1121, 0.1421, 0.6286], ["Mn", "1a", 0.6139, 0.6399, 0.1277], ["Ti", "1a", 0.3683, 0.3757, 0.8817], ["Ti", "1a", 0.8541, 0.9074, 0.3762], ["O", "1a", 0.0079, 0.5422, 0.4854], ["O", "1a", 0.0327, 0.4214, 0.0088], ["O", "1a", 0.2063, 0.7344, 0.7673], ["O", "1a", 0.1993, 0.8706, 0.2539], ["O", "1a", 0.3062, 0.2161, 0.7406], ["O", "1a", 0.4576, 0.5111, 0.0215], ["O", "1a", 0.4634, 0.987, 0.4959], ["O", "1a", 0.5641, 0.9666, 0.9779], ["O", "1a", 0.6622, 0.3074, 0.2726], ["O", "1a", 0.7587, 0.3141, 0.7579], ["O", "1a", 0.7765, 0.7592, 0.2369], ["O", "1a", 0.923, 0.0478, 0.5225]], "relaxed_in": "r²SCAN+U (U = 1.7 eV on Mn and 1.4 eV on Ti)", "starting_structure": "a calculated one from the Alexandria database"}, "ground_state": {"method": "r²SCAN+U", "program": "dft", "energy_above_hull_meV_per_atom": 22, "magnetic_order": "antiferromagnetic"}, "notes_on_the_results": {"notes": ["Every transition is moved up by 1.45 eV, which makes the least direct gap 2.78 eV, as in HSE06. The band gap in HSE06 is 2.74 eV, and without phonons nothing is absorbed between the two.", "The transition across r²SCAN+U's least direct gap is weak: its Kane energy 2|p|²/m is 0.06 eV, as a mean over polarisations. No transition at that point up to 3.0 eV higher has a mean Kane energy of 1 eV.", "Some polarisation reaches 1 per μm at 2.79 eV, and at 3.08 eV all of them do, a spread of 0.30 eV. The first polarisation lies at 53° from c and the last at 34° from a, 87° apart.", "Up to 10 eV, the mean ε₂, smoothed, has peaks of 2.5 at 3.3 eV, 1.9 at 4.7 eV and 6.8 at 7.0 eV.", "Sunlight (AM1.5G) offers 3.6 mA/cm² above the band gap of 2.74 eV, of which a film 500 nm thick on a mirror, with no reflection at its front, absorbs 2.9. With only the radiative loss of a perfect absorber with that gap, a film's efficiency would be 6.5%. That is as uncertain as the absorption near the edge.", "The shift exceeds the gap that it corrects, so the strength of the absorption near the edge is uncertain. Where that absorption is strong, the index is uncertain too, even at long wavelengths. In a magnet one shift for all transitions is crude, and those within an ion's own shell, which colour many such crystals, are missing. r²SCAN+U misplaces the f levels of La, so the transitions from or to them are unreliable.", "The remaining notes are on the crystal's structure and ground state.", "Another structure of this formula, one from the Materials Project in space group P2/c, lies 12 meV per atom below the crystal."]}, "run_times": {"this_property": ["HSE06 single point with band energies (40 atoms, 16 k-points, bands at 3 k-points, spin-polarised): 3.0 min on 32 vCPUs (AMD EPYC).", "r²SCAN+U single point with independent-particle optics, 2 runs (40 atoms, 84 k-points, spin-polarised): 6.1 min (1 k-point for the optics, 158 empty bands) and 2.6 h (217 empty bands) on 16 vCPUs (AMD EPYC).", "Together these used 45 vCPU-hours."]}}